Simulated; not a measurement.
{"formula": "NbFeGe", "space_group": "Pnma", "property": "Bader charges", "method": {"name": "r²SCAN, with Bader's analysis of the density", "program": "our DFT code", "known_error": "In our tests on over 100 crystals, our DFT code's and VASP's mean charges of an element differed by 0.01 e in the median, and by about 0.3 e at most, in perchlorates, where our DFT code's match a calculation with all the electrons."}, "notes": ["A Bader charge is not an oxidation state: in a salt it's usually smaller, and in an alloy it also counts how the atoms share the space.", "Our own script averages the atoms' charges, and gives any maximum of the density on a bond between two like atoms of a non-metal or metalloid to those atoms.", "Electrons between the atoms, as in an electride, count as an atom's unless the density has a maximum there.", "The remaining notes are on the crystal's structure and ground state.", "r²SCAN puts the magnetic metals Cr, Fe and Co too low in energy beside many of their compounds, so one that has been made can seem unstable, most of all where that element is among its competing phases.", "r²SCAN can give a metal moments that are too large, or that the real one lacks, and can choose the wrong order."], "structure": {"cell": {"a": 6.439, "b": 3.583, "c": 7.673}, "sites": [["Nb", "4c", 0.0393, 0.25, 0.1642], ["Fe", "4c", 0.1325, 0.25, 0.5596], ["Ge", "4c", 0.2604, 0.25, 0.8637]], "relaxed_in": "r²SCAN", "starting_structure": "a calculated one from the Open Quantum Materials Database"}, "values": {"mean_charges_e": {"Nb": 1.0, "Fe": 0.07, "Ge": -1.07}, "mean_basin_volumes_Å3": {"Nb": 14.8, "Fe": 12.4, "Ge": 17.0}}, "ground_state": {"method": "r²SCAN", "program": "our DFT code", "energy_above_hull_meV_per_atom": 10, "magnetic_order": "antiferromagnetic"}, "notes_on_the_results": {"notes": ["The remaining notes are on the crystal's structure and ground state.", "The crystal lies 10 meV per atom above another structure of this formula, one from our own calculations in space group P4/nmm."]}, "run_times": {"this_property": ["Our DFT code, r²SCAN single point with Bader charges (12 atoms, 500 k-points, spin-polarised): 79 s on 16 vCPUs (AMD EPYC)."]}}